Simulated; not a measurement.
{"material": "amorphous Hf₀.₅Ti₀.₅O₁.₇₁N₀.₁₉ on 4H-SiC", "family": "amorphous insulators on GaN and silicon carbide", "design": {"channel": "4H-SiC", "host": "Hf", "guest": "Ti", "share": 0.5, "nitrogen": 0.1}, "what": "one cell of amorphous Hf₀.₅Ti₀.₅O₁.₇₁N₀.₁₉", "formula": "Hf17Ti17N6O59", "method": "Quenched from the melt with the learned potential PET-MAD, which also gave the vibrations, and relaxed with its cell in r²SCAN (our DFT code). The gap with vibrations is from one snapshot, so its difference from the gap at rest is noisy. A gap is at Γ. It passes over one filled level for every 20 anions, and up to as many empty ones that are spread over fewer than ten atoms. The optical permittivity is from r²SCAN in VASP.", "check_against_measurements": {"summary": "Barriers for holes were compared with 18 photoemission values from three groups, mostly of simple oxides on GaN. A change of insulator within one group's values was 0.63 eV off, against 1.03 eV for predicting no change, but among the metal oxides alone it was hardly better than predicting no change. Barriers for electrons failed the same check (1.6 eV off, no better than no change), and oxynitrides, the interface's own dipole and the other properties are unchecked.", "properties": {"barrier for holes": {"bar": "missed, with an error in a change of 0.63 eV, where 0.5 was allowed and predicting no change gives 1.03", "least_change_taken_as_resolved": "0.65 eV"}}, "failed": {"barrier for electrons": "an error in a change of 1.63 eV, against a bar of 0.50 and 1.60 for predicting no change"}}, "known_limit": "Against 12 measured cases on GaN and SiC, ten of this method's conduction edges were within about 0.8 eV, as often high as low. MgO's was about 3 eV too low, and that of an oxide of Al and Ti 1.5 eV too high. So a change in the barrier for electrons between insulators was no better than predicting none.", "caveats": ["By our own rule, a cell is partly crystallised if its cations' strongest Bragg peak is over half a perfect crystal's. Glassy ones have 0.15 to 0.4 of it, and some lie between.", "The hybrid's gaps of these glasses can miss those of real films by about 2 eV either way. Silica's is 9.9 eV against a measured 8.9 (Afanas'ev and Stesmans, 2000), and MgO's barriers on GaN are 2.3 eV for holes and 0.1 for electrons, against a measured 1.2 and 2.8 (Supardan and colleagues, 2019)."], "quench_ps": 14.1, "partly_crystallised": false, "density_g_cm3": 6.796, "optical_permittivity_zz": 5.144, "gap_ev": {"r2scan": 3.134, "hse06": 4.264, "dielectric_dependent_pbe0": 4.517, "dielectric_dependent_pbe0_with_vibrations": 4.381}, "cations": {"Hf": {"anions_around": 6.706, "median_bond_angstrom": 2.118}, "Ti": {"anions_around": 5.706, "median_bond_angstrom": 1.959}}, "largest_force_left_ev_angstrom": 0.221, "structure_from_learned_potential": {"lattice_angstrom": [[10.639, 0.0, 0.0], [0.0, 10.639, 0.0], [0.0, 0.0, 10.639]], "sites_fractional": [["O", 0.3293, 0.2318, 0.9652], ["O", 0.0698, 0.1251, 0.0177], ["O", 0.5336, 0.2414, 0.7549], ["Hf", 0.7265, 0.8237, 0.3198], ["Hf", 0.9797, 0.4831, 0.9796], ["O", 0.4287, 0.5975, 0.308], ["Ti", 0.8057, 0.5965, 0.7809], ["Hf", 0.9178, 0.0605, 0.894], ["O", 0.6545, 0.3641, 0.2629], ["O", 0.3665, 0.7972, 0.798], ["Ti", 0.3855, 0.9585, 0.8662], ["N", 0.8287, 0.2024, 0.3101], ["O", 0.5693, 0.7747, 0.0056], ["Hf", 0.1419, 0.9633, 0.1097], ["O", 0.0373, 0.1895, 0.7883], ["O", 0.7967, 0.8135, 0.1297], ["O", 0.7702, 0.2184, 0.5754], ["Ti", 0.7256, 0.505, 0.1836], ["O", 0.0163, 0.0459, 0.244], ["O", 0.1382, 0.404, 0.8996], ["Hf", 0.1281, 0.0641, 0.6428], ["Ti", 0.2788, 0.768, 0.647], ["O", 0.296, 0.5821, 0.0825], ["O", 0.7365, 0.9439, 0.6386], ["O", 0.9034, 0.4488, 0.8064], ["O", 0.5566, 0.3686, 0.515], ["N", 0.7916, 0.2069, 0.8184], ["O", 0.406, 0.8693, 0.5567], ["Hf", 0.4117, 0.1663, 0.1161], ["O", 0.7432, 0.9708, 0.9058], ["Ti", 0.6913, 0.163, 0.206], ["O", 0.0716, 0.6513, 0.9663], ["Hf", 0.6815, 0.3194, 0.9287], ["O", 0.9897, 0.9018, 0.9865], ["Hf", 0.136, 0.7237, 0.3487], ["Ti", 0.9496, 0.0916, 0.4045], ["Ti", 0.9065, 0.5744, 0.518], ["Ti", 0.9409, 0.7526, 0.0624], ["O", 0.9251, 0.5731, 0.1561], ["Hf", 0.5913, 0.8224, 0.6272], ["O", 0.423, 0.5826, 0.8825], ["O", 0.2593, 0.6532, 0.5038], ["Ti", 0.9671, 0.1938, 0.161], ["Ti", 0.1961, 0.2533, 0.8639], ["Hf", 0.9054, 0.8597, 0.5736], ["Ti", 0.3172, 0.5012, 0.2227], ["O", 0.7405, 0.755, 0.5046], ["O", 0.6486, 0.4761, 0.8255], ["O", 0.2649, 0.0812, 0.2021], ["O", 0.3366, 0.3223, 0.2186], ["O", 0.6746, 0.9891, 0.1981], ["O", 0.6416, 0.687, 0.7542], ["N", 0.9788, 0.7152, 0.4483], ["O", 0.2615, 0.8668, 0.9944], ["O", 0.9621, 0.9817, 0.7235], ["O", 0.5088, 0.6573, 0.5508], ["Ti", 0.0102, 0.4532, 0.2685], ["Hf", 0.7325, 0.3443, 0.4341], ["O", 0.7619, 0.4826, 0.6023], ["O", 0.8276, 0.1483, 0.0714], ["Ti", 0.649, 0.919, 0.0336], ["O", 0.8316, 0.6467, 0.9393], ["N", 0.1567, 0.5397, 0.2965], ["O", 0.2125, 0.6223, 0.7391], ["O", 0.0265, 0.4577, 0.5899], ["O", 0.8049, 0.4025, 0.0378], ["O", 0.5906, 0.2284, 0.0665], ["O", 0.5481, 0.8621, 0.3768], ["O", 0.2652, 0.0555, 0.7919], ["O", 0.0769, 0.2665, 0.3237], ["O", 0.0281, 0.3563, 0.118], ["O", 0.2874, 0.3646, 0.4631], ["O", 0.2354, 0.2777, 0.6906], ["O", 0.0095, 0.1901, 0.5487], ["O", 0.5368, 0.1037, 0.5448], ["O", 0.4807, 0.0095, 0.012], ["O", 0.0702, 0.7991, 0.1859], ["Hf", 0.2162, 0.4833, 0.6062], ["Ti", 0.4201, 0.7359, 0.4049], ["O", 0.2953, 0.8315, 0.3348], ["O", 0.529, 0.966, 0.7611], ["O", 0.9032, 0.6911, 0.6827], ["N", 0.8703, 0.4674, 0.3768], ["Hf", 0.258, 0.6787, 0.9253], ["O", 0.1538, 0.8662, 0.6569], ["Hf", 0.4124, 0.2583, 0.6001], ["Hf", 0.913, 0.2963, 0.6812], ["Ti", 0.5718, 0.6174, 0.9332], ["Hf", 0.6613, 0.1068, 0.7071], ["N", 0.2972, 0.118, 0.4812], ["O", 0.5951, 0.5135, 0.0679], ["O", 0.5083, 0.1278, 0.2924], ["O", 0.0523, 0.9701, 0.4864], ["Hf", 0.5651, 0.5089, 0.647], ["O", 0.6935, 0.6426, 0.2733], ["O", 0.393, 0.4453, 0.6713], ["Ti", 0.441, 0.0282, 0.4262], ["Ti", 0.2431, 0.2379, 0.351], ["O", 0.8336, 0.9601, 0.4116]]}, "structure_after_r2scan": {"lattice_angstrom": [[10.691, 0.079, 0.356], [0.079, 10.346, -0.233], [0.356, -0.233, 10.79]], "sites_fractional": [["O", 0.317, 0.1458, 0.9464], ["O", 0.066, 0.1386, 0.9963], ["O", 0.5295, 0.2836, 0.7213], ["Hf", 0.7395, 0.8157, 0.3241], ["Hf", 0.9797, 0.4913, 0.9915], ["O", 0.4435, 0.5912, 0.3125], ["Ti", 0.797, 0.5921, 0.7987], ["Hf", 0.9158, 0.0487, 0.8819], ["O", 0.6344, 0.3475, 0.2802], ["O", 0.4005, 0.8008, 0.7988], ["Ti", 0.3804, 0.976, 0.8791], ["N", 0.8213, 0.2045, 0.3047], ["O", 0.5927, 0.7366, 0.0322], ["Hf", 0.1394, 0.9828, 0.0954], ["O", 0.0355, 0.19, 0.7742], ["O", 0.8097, 0.8098, 0.1442], ["O", 0.7712, 0.2177, 0.559], ["Ti", 0.6646, 0.494, 0.1938], ["O", 0.007, 0.0626, 0.2308], ["O", 0.1443, 0.3938, 0.9097], ["Hf", 0.1472, 0.0767, 0.6248], ["Ti", 0.2769, 0.817, 0.6534], ["O", 0.3533, 0.6221, 0.0579], ["O", 0.7181, 0.9263, 0.6506], ["O", 0.8832, 0.4172, 0.8439], ["O", 0.5533, 0.3906, 0.5154], ["N", 0.7796, 0.1834, 0.8019], ["O", 0.4246, 0.8758, 0.57], ["Hf", 0.4124, 0.1621, 0.1104], ["O", 0.7542, 0.9458, 0.9239], ["Ti", 0.6802, 0.1689, 0.2023], ["O", 0.0938, 0.6461, 0.9729], ["Hf", 0.718, 0.312, 0.942], ["O", 0.9966, 0.9068, 0.9876], ["Hf", 0.1586, 0.7764, 0.3707], ["Ti", 0.9248, 0.077, 0.396], ["Ti", 0.9088, 0.5717, 0.5284], ["Ti", 0.9644, 0.7586, 0.0791], ["O", 0.9569, 0.6012, 0.169], ["Hf", 0.5668, 0.8183, 0.6843], ["O", 0.4184, 0.5623, 0.842], ["O", 0.2917, 0.6823, 0.5026], ["Ti", 0.9498, 0.2169, 0.172], ["Ti", 0.1763, 0.2329, 0.8706], ["Hf", 0.8921, 0.8593, 0.5784], ["Ti", 0.3386, 0.5218, 0.2014], ["O", 0.8085, 0.7239, 0.4694], ["O", 0.6397, 0.4658, 0.865], ["O", 0.2541, 0.0945, 0.1987], ["O", 0.3321, 0.3325, 0.1972], ["O", 0.6829, 0.995, 0.1949], ["O", 0.6373, 0.674, 0.7824], ["N", 0.0558, 0.6433, 0.4777], ["O", 0.2633, 0.8725, 0.9841], ["O", 0.9716, 0.9632, 0.7176], ["O", 0.5369, 0.6567, 0.5692], ["Ti", 0.0274, 0.4906, 0.2805], ["Hf", 0.7288, 0.3545, 0.4407], ["O", 0.7683, 0.4627, 0.6357], ["O", 0.8248, 0.1808, 0.0601], ["Ti", 0.6518, 0.9007, 0.0458], ["O", 0.8616, 0.6488, 0.9416], ["N", 0.1873, 0.5781, 0.2714], ["O", 0.2023, 0.6695, 0.7285], ["O", 0.0272, 0.4396, 0.6198], ["O", 0.7883, 0.4379, 0.075], ["O", 0.5905, 0.2243, 0.059], ["O", 0.5641, 0.8564, 0.3767], ["O", 0.2423, 0.9759, 0.7581], ["O", 0.0772, 0.2943, 0.3213], ["O", 0.0195, 0.3739, 0.1302], ["O", 0.2728, 0.3749, 0.4546], ["O", 0.2594, 0.2199, 0.7044], ["O", 0.0009, 0.1551, 0.5363], ["O", 0.5221, 0.1131, 0.5246], ["O", 0.4877, 0.9861, 0.0212], ["O", 0.0919, 0.8209, 0.1884], ["Hf", 0.1959, 0.5273, 0.5788], ["Ti", 0.4544, 0.7217, 0.4277], ["O", 0.3342, 0.8601, 0.3499], ["O", 0.5169, 0.0069, 0.7716], ["O", 0.8816, 0.6932, 0.689], ["N", 0.8765, 0.4678, 0.3875], ["Hf", 0.2668, 0.6844, 0.9089], ["O", 0.1657, 0.8891, 0.5564], ["Hf", 0.3948, 0.273, 0.5707], ["Hf", 0.9035, 0.2954, 0.6755], ["Ti", 0.5263, 0.5911, 0.9669], ["Hf", 0.6407, 0.1259, 0.676], ["N", 0.2833, 0.1214, 0.4639], ["O", 0.5338, 0.4777, 0.0925], ["O", 0.4902, 0.1196, 0.2742], ["O", 0.0062, 0.9071, 0.417], ["Hf", 0.5413, 0.4905, 0.6893], ["O", 0.6845, 0.6337, 0.2869], ["O", 0.3558, 0.4575, 0.6505], ["Ti", 0.4265, 0.0143, 0.4074], ["Ti", 0.2338, 0.2473, 0.3349], ["O", 0.7934, 0.9773, 0.4357]]}, "run_times": ["r²SCAN and HSE06 on the channel's crystal in our DFT code (8 atoms): 8 s on 16 vCPUs (Intel Xeon).", "melt, quench and vibrations of the glass with PET-MAD, 6 runs (99 atoms): 1,106 to 1,254 s each on 4 vCPUs (Intel Xeon).", "r²SCAN relaxation of the glass in our DFT code, 6 runs (99 atoms): 275 to 883 s each on 16 vCPUs (AMD EPYC, Intel Xeon).", "levels of the glass in our DFT code, once with HSE06 and twice with dielectric-dependent PBE0, 6 runs (99 atoms): 352 to 771 s each on 16 vCPUs (AMD EPYC).", "melt and quench of the insulator on the channel with PET-MAD, 10 runs (278 atoms): 705 to 2,109 s each on 16 vCPUs (AMD EPYC, Intel Xeon).", "r²SCAN relaxation of the stack in our DFT code, 10 runs (374 atoms): 266 to 608 s each on 16 vCPUs (AMD EPYC)."]}